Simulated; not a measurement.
{"step": "Si3H8* → SiH3SiH2* + SiH3*", "covered_by": "Si*, 12 in the cell, or 8.8 a nm²", "face": "C54-TiSi₂(111)", "about": "Part of a network of reactions for the thermal atomic layer deposition of TiSi2 on itself. The slab was cut from the crystal at rev-vdW-DF2's lattice (a = 4.805, b = 8.267, c = 8.541 Å), and is 6.9 Å thick, with its lowest 42% of atoms held and Si outermost. In rev-vdW-DF2 it had the lowest surface energy of 26 endings of 9 low-index faces that aren't polar, each in its smallest cell, at chemical potentials midway between those of the film's equilibria with its two neighbouring solids. In rev-vdW-DF2's tests of this slab with Cl, CO and an adatom, a finer k-mesh than the energies' moved an energy of adsorption by up to 0.01 eV (1.1%), a wider cell (where the site was the same) by 0.006 eV (0.5%), and more held layers by 0.04 eV (3.5%), where the percentages are of those energies' mean size. The film is taken to be this form of the crystal, though it may grow in another, or be amorphous.", "method": "Plane-wave PAW DFT in our DFT code. rev-vdW-DF2 made the structures and vibrations, from starts that learned potentials proposed, and r²SCAN+rVV10, optB88-vdW and RPBE are single points on those structures. optB88-vdW is close kin to rev-vdW-DF2, so their agreement shows little. RPBE has no dispersion, so it binds large fragments too weakly, to the slab and to each other. A star marks what is adsorbed. Energies are electronic, with no zero-point energy unless they say so. PET-MAD ran with D3 dispersion. The slab is Ti24Si48, with its lowest 30 atoms held, in a cell of 1.36 nm² by 27.5 Å, with a dipole correction. Its k-mesh is 2×2 shifted for structures and 3×3 for energies, which are extrapolated from a Gaussian smearing of 0.2 eV. Each energy had a search for lower electronic states. rev-vdW-DF2's also tested for a magnet, and the other methods have spin only where it found one. In a bond or a structure the slab's atoms are marked (s) and the layer's (l), and z is from the slab's highest atom under the layer alone. Atoms count as bonded within 1.22 times the sum of their covalent radii plus 0.1 Å, and hollows of different stacking aren't told apart. Wavenumbers are with the slab held still, so by the reduced mass the stretch of a bond to one of its atoms is too low, by up to about half where that atom is much the lighter. The layer is held still too, so the stretch of a heavy atom's bond to one of its light atoms can be several times too low. The layer serves as the surface. Its atoms stay near their places in the lowest arrangement found in which all touch the slab, and none of the slab's moves by over about 1.8 Å. Each energy is taken against that layer alone. Whatever the equation names is added to the whole layer. Whether such a layer would form, or last at a process's temperature, isn't tested here. Each reactant and product is at its lowest found, in a cell of its own with the whole layer. But Si3H8* was sought by landing the free molecule, so a lower form may lie behind a barrier. A path may pass through such a form, and the values still count from the given one.", "the_layer_alone_in_rev-vdW-DF2": {"copies_by_their_bonds": {"Si to 4 Si and 2 Ti": 6, "Si to 2 Si and 1 Ti": 6}, "contacts_of_bonding_length_between_copies": {"Si–Si": 12}, "it_rebuilds_the_face": "It moves atoms of the slab by up to about 1.2 Å."}, "search": "The learned potential PET-MAD began 18 scans and 40 guesses with the bonds half made, and refined the lowest. DFT tried 3 of its lowest paths, and a lower one may exist. Moves between sites are taken to be faster than the step.", "known_errors": ["Against 15 barriers of small molecules on Ru, Rh, Ir and NiAl, derived from measurements (three are those of functionals that match molecular beams, one of them RPBE), the mean absolute error was 0.41 eV (46% of the mean size) in rev-vdW-DF2, 0.50 (55%) in r²SCAN+rVV10, 0.35 (39%) in optB88-vdW and 0.16 (18%) in RPBE. On average rev-vdW-DF2 put the 7 from the gas 0.56 eV (77%) too low, the 5 splittings on the surface 0.29 eV (31%) too low and the 3 recombinations 0.28 eV (22%) too high. In rev-vdW-DF2, 29 differences between them of over 0.2 eV (0.87 on average) were 58% off, and 86% had the right sign. So rev-vdW-DF2 missed our pass mark (0.2 eV and 25%, with differences under 50% off and 85% right in sign). RPBE met it. Trends between faces are barely tested. No measured case had a halogen, a precursor or a large ligand, or was on Mo or a silicide.", "That check is of clean faces. Among spectators only two values were checked, water's binding among O on Ru and CO's barrier to burning among O on Rh (with 0.44 of a layer, against the measured 0.5), and the mean absolute error was 0.18 eV (20% of the mean size) in rev-vdW-DF2, 0.33 (37%) in r²SCAN+rVV10, 0.18 (21%) in optB88-vdW and 0.27 (30%) in RPBE. These are too few for a pass.", "A lower arrangement may exist. A fragment that is no step's reactant has seldom had such a start.", "Of 161 random states and tops on covered faces, a search twice as long from another seed found one lower by over 0.1 eV for 29 (18%), by 1.12 eV at most, and only a higher one for 25. It found one for 1 of the 2 that had none.", "In 14 random cases with no spin in the narrower cells, VASP's r²SCAN+rVV10 gave the saddles' heights over their two ends within 0.008 eV of this program's on average (1.0% of their mean size), and 0.04 eV at worst."], "outcome": "The top is a saddle that was converged on DFT's forces, with a negative curvature along its mode. DFT relaxations from its two sides gave the structures before and after it. Those could stop at 0.05 eV/Å, so either may be a shelf and no true minimum.", "top_above_the_reactants_eV": {"covered": {"rev-vdW-DF2": 0.88, "r²SCAN+rVV10": 0.87, "optB88-vdW": 0.99, "RPBE": 1.05, "range": "0.18 eV, 19% of their mean size (0.12 eV without RPBE)"}, "clean": {"rev-vdW-DF2": 0.29, "r²SCAN+rVV10": 0.34, "optB88-vdW": 0.31, "RPBE": 0.31}}, "top_above_the_free_molecule_eV": {"covered": {"rev-vdW-DF2": 0.37, "r²SCAN+rVV10": 0.4, "optB88-vdW": 0.37, "RPBE": 1.39, "range": "1.02 eV, 161% of their mean size (0.03 eV without RPBE)", "signs": "agree"}, "clean": {"rev-vdW-DF2": -0.51, "r²SCAN+rVV10": -0.48, "optB88-vdW": -0.39, "RPBE": 0.73}}, "top_above_the_products_eV": {"covered": {"rev-vdW-DF2": 1.76, "r²SCAN+rVV10": 1.93, "optB88-vdW": 1.79, "RPBE": 1.92, "range": "0.17 eV, 9% of their mean size (0.17 eV without RPBE)"}, "clean": {"rev-vdW-DF2": 0.59, "r²SCAN+rVV10": 0.66, "optB88-vdW": 0.63, "RPBE": 0.79}}, "reaction_energy_eV": {"covered": {"rev-vdW-DF2": -0.88, "r²SCAN+rVV10": -1.06, "optB88-vdW": -0.8, "RPBE": -0.87, "range": "0.26 eV, 29% of their mean size (0.26 eV without RPBE)", "signs": "agree"}, "clean": {"rev-vdW-DF2": -0.29, "r²SCAN+rVV10": -0.32, "optB88-vdW": -0.32, "RPBE": -0.48}}, "rise_of_the_top_from_the_clean_face_eV": {"rev-vdW-DF2": 0.88, "r²SCAN+rVV10": 0.88, "optB88-vdW": 0.76, "RPBE": 0.66, "range": "0.22 eV, 28% of their mean size (0.12 eV without RPBE)", "signs": "agree"}, "rates": {"about": "By transition-state theory, at kT/h over the highest in free energy of the top and the two sides, with no tunnelling, diffusion or count of equivalent paths. Where two fragments meet, a constant is per site, and is to be multiplied by both coverages. The adsorbate's atoms vibrate harmonically on a rigid slab, with imaginary modes and those under 50 cm⁻¹ raised to that, which understates the entropy of what is loosely bound. They leave out the layer's own vibrations and the entropy of its arrangements.", "°C": [200, 300, 400], "forward": {"rev-vdW-DF2_zero_point_change_to_the_top_eV": -0.04, "rev-vdW-DF2_prefactor_over_the_top_at_300_°C_per_s": "1.3e+12", "log10_rate_constant_per_s": {"rev-vdW-DF2": [3.1, 4.7, 5.8], "r²SCAN+rVV10": [3.2, 4.8, 5.9], "optB88-vdW": [2.0, 3.8, 5.0], "RPBE": [1.3, 3.2, 4.6], "range": [1.9, 1.6, 1.3], "range_without_RPBE": [1.2, 1.0, 0.9]}}, "backward": {"rev-vdW-DF2_zero_point_change_to_the_top_eV": -0.04, "rev-vdW-DF2_prefactor_over_the_top_at_300_°C_per_s": "1.6e+12", "log10_rate_constant_per_s": {"rev-vdW-DF2": [-6.2, -2.9, -0.7], "r²SCAN+rVV10": [-8.0, -4.4, -1.9], "optB88-vdW": [-6.5, -3.2, -0.9], "RPBE": [-7.9, -4.3, -1.9], "range": [1.8, 1.5, 1.2], "range_without_RPBE": [1.8, 1.5, 1.2]}}, "from_the_gas": {"about": "Of an ideal gas that is trapped at every collision, and then either leaves or takes this step, on 15 sites a nm².", "collisions_per_site_and_s_at_10_Pa": [8400.0, 7600.0, 7000.0], "log10_chance_per_collision": {"rev-vdW-DF2": [-8.5, -7.7, -7.1], "r²SCAN+rVV10": [-8.9, -8.0, -7.3], "optB88-vdW": [-8.5, -7.7, -7.1], "RPBE": [-19.4, -16.7, -14.7], "range": [10.9, 9.0, 7.6], "range_without_RPBE": [0.4, 0.3, 0.2]}}}, "in_rev-vdW-DF2": {"apart": {"Si3H8*": "no bond to the slab", "SiH3SiH2*": "Si to 1 Si", "SiH3*": "Si to 1 Si"}, "along_the_path": {"before": {"eV_against_the_top_on_the_structures_mesh": -0.83, "parting_Si1–Si5_Å": 2.35, "bonded": "no bond to the slab"}, "top": {"eV_against_the_top_on_the_structures_mesh": 0.0, "parting_Si1–Si5_Å": 2.59, "bonded": "Si to 1 Si (×2)"}, "after": {"eV_against_the_top_on_the_structures_mesh": -0.9, "parting_Si1–Si5_Å": 3.56, "bonded": "Si to 1 Si (×2)"}}, "at_the_top": {"bonds_to_the_slab_Å": {"Si1–Si(l)": [2.84], "Si5–Si(l)": [2.48]}, "own_bonds_Å": {"Si1–H2": 1.49, "Si1–H3": 1.49, "Si1–H4": 1.5, "Si1–Si5": 2.59, "Si5–H6": 1.52, "Si5–H7": 1.5, "Si5–Si8": 2.37, "Si8–H9": 1.5, "Si8–H10": 1.49, "Si8–H11": 1.49}, "bader_charge_e": 0.16, "bader_charges_e": {"Si1": 1.97, "Si5": 1.22, "Si8": 2.01}, "work_function_eV": {"the_layer_alone": 5.03, "with_it": 4.61}, "wavenumbers_cm-1": "151i 38 49 57 82 106 127 154 179 244 377 403 414 436 479 503 572 643 764 836 872 899 900 907 912 1927 2074 2101 2140 2141 2156 2163 2179", "structure_Å": "Si1 0.00 0.00 3.37; H2 1.44 0.26 3.09; H3 -0.48 -1.31 2.84; H4 -0.23 0.04 4.86; Si5 -1.69 1.95 3.12; H6 -2.67 2.85 2.39; H7 -2.57 1.08 3.97; Si8 -0.22 3.39 4.29; H9 -0.42 3.16 5.76; H10 1.19 3.07 3.94; H11 -0.52 4.81 3.96; Si(l) -0.95 1.06 0.92"}}, "notes": ["Si3H8* is bound differently on the clean face (Si to 1 Si and 1 Ti; H to 1 Si and 1 Ti; H to 1 Ti), so the two faces' values are of unlike states.", "Si3H8* is taken as it lands from the gas, with no full bond from its Si to the slab. A form with one may be much lower, and may be the one in which it lands on another face.", "In RPBE the reactant lies above the free molecule at this structure, so barriers and rates from that state mean little there."], "doubts": ["Some of these results are doubtful; see the notes after them."], "notes_on_the_results": {"doubts": ["In rev-vdW-DF2 2 of 5 starts of Si3H8* on the clean face didn't stay as they were. The lowest of those became SiH3SiHSiH3* + H*, 0.03 eV above the given state, which may be short-lived.", "On PET-MAD 20 of 112 starts of Si3H8* on the clean face broke up, so it may split as it lands. Its state is only the lowest that stayed whole."]}, "run_times": ["a search for a fragment's layers with the learned potential PET-MAD (102 atoms): 2,171 s on 16 vCPUs (AMD EPYC).", "anneals by molecular dynamics, and relaxations with a learned potential, and not DFT (84 atoms): 143 s on one shared H100.", "relaxations with a learned potential, and not DFT (84 atoms): 1 s on one shared H100.", "rev-vdW-DF2 relaxation of a slab in our DFT code, 3 runs (84 atoms): 62 to 207 s each on 16 vCPUs (AMD EPYC, Intel Xeon).", "rev-vdW-DF2 single point on a slab in our DFT code, with a search for lower electronic states, 4 runs (84 to 95 atoms): 19 to 983 s each on 16 vCPUs (AMD EPYC, Intel Xeon).", "a search for a fragment's poses with the learned potential PET-MAD (95 atoms): 674 s on 16 vCPUs (AMD EPYC).", "a search for a step's saddles with the learned potential PET-MAD (95 atoms): 1,650 s on 16 vCPUs (AMD EPYC).", "rev-vdW-DF2 search for a saddle and its ends in our DFT code, with the learned potential PET-MAD choosing the steps (95 atoms): 814 s on 16 vCPUs (AMD EPYC).", "r²SCAN+rVV10 single point on a slab in our DFT code, with a search for lower electronic states, 2 runs (84 to 95 atoms): 169 to 252 s each on 16 vCPUs (AMD EPYC, Intel Xeon).", "optB88-vdW single point on a slab in our DFT code, with a search for lower electronic states, 2 runs (84 to 95 atoms): 43 to 48 s each on 16 vCPUs (AMD EPYC).", "RPBE single point on a slab in our DFT code, with a search for lower electronic states, 2 runs (84 to 95 atoms): 33 to 47 s each on 16 vCPUs (AMD EPYC, Intel Xeon).", "rev-vdW-DF2 force constants of an adsorbate by finite differences in our DFT code, 2 runs (95 atoms): 348 to 1,261 s each on 16 vCPUs (AMD EPYC)."]}